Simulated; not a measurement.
{"material": "HfO2 with Mg on 3.12% of the cation sites and compensating vacancies on 1.56% of the O sites, as a (111) film at 0% biaxial strain", "wanted": "its permittivity, stiffness and piezoelectric constants", "series": ["Fluorite oxides with 1 Mg on cation sites and 1 anion vacancy, in a cell of 32 formula units, as a (111) film at 0% strain: the host changes", "HfO2 with 1 X on cation sites and 1 anion vacancy, in a cell of 32 formula units, as a (111) film at 0% strain: the element X changes", "HfO2 with n Mg on cation sites and n anion vacancies, in a cell of 32 formula units, as a (111) film at 0% strain: the number n changes", "HfO2 with 1 Mg on cation sites and 1 anion vacancy, in a cell of 32 formula units, as a (111) film: the strain changes"], "method": "Plane-wave PAW DFT in our DFT code, at 0 K, in a neutral periodic cell of 32 formula units, Hf31MgO63, with a smooth cutoff centred at 570 eV (510 in HSE06). Structures were searched with the learned potential PET-MAD, and relaxed on the forces of r²SCAN+rVV10. The cations are in one fixed quasi-random arrangement. Vacancies and guest anions are on the lowest sites that a search of each stress-free phase found. The search for the tetragonal phase leans against forms in which Hf and Zr lose their eighth bond, so such a form can lie lower. The film is a bulk cell with no surfaces, whose plane is held at this strain from the same composition's stress-free polar phase (positive is tensile). It can stretch and shear out of that plane. The other phases are clamped to that plane, each in the lowest of the orientations that fit it best. One that wasn't found may last in an orientation that fits less well. Values in r²SCAN, PBEsol and LDA are each relaxed again in that functional, on its own lattice. Gaps are between the last filled and the first empty level on four k-points that include Γ, after a search for lower electronic states, and HSE06's are on the r²SCAN+rVV10 structures. Optical permittivities and Born charges are by perturbation theory, on k-points that our DFT code refines. The ions' harmonic response, the stiffness and the Berry phases are by finite differences on the k-point (¼, ¼, ¼).", "definitions": "Permittivities are relative and at fixed strain, stiffnesses are at fixed field, and piezoelectric constants are the proper ones. All are those of one domain, with no part from moving walls, hopping defects or a change of phase. Axes 1, 2 and 3 are x, y and z, which lie along or near each cell's a, b and c. In the polar phase a is the long axis, and c points along the polarisation as counted from the fluorite structure. The tetragonal phase has a cell like the fluorite's, and its fourfold axis is that of its largest shift, which is usually a. d33f is along the normal of the film, with the plane across it clamped. A mean is a third of the trace. Stiffnesses are the slopes of the stress in the strained state, and C13 is that of σ3. The effective polar frequency is that at which one vibration with all the Born charges' strength would give the ions' part of the permittivity. The shifts are means along axis 3, for a field or a strain along it, and linearity is tested only there. Coordinations are Hoppe's effective ones.", "known_errors": ["Mean errors of r²SCAN+rVV10 against measurements at room temperature, with marks that were set beforehand: monoclinic and polar fluorites' static permittivity, 17% on 4 values (mark 25%); bulk yttria-stabilised zirconia's static permittivity, 21% on 4 values (mark 20%) and 44% on 1 change with doping, which misses; doped tetragonal and cubic films' static permittivity, 41% on 6 values (mark 25%), which misses; yttria-stabilised zirconia's optical permittivity, 9% on 1 value (mark 10%).", "For HfO2 and its alloys alone, the sizes were off by these amounts: static permittivity −31 to +145% (8 values).", "For ZrO2 and its alloys alone, the sizes were off by these amounts: static permittivity −11 to +27% (6 values); optical permittivity +9% (1 value).", "Laboratories differ by up to about half on these permittivities. Stiffnesses, piezoelectric constants, strained films and uncompensated vacancies weren't checked against measurements.", "Against denser k-meshes, in one or two doped cells, the semilocal permittivities, stiffnesses and e33 moved by 0.2% at most, and the shears' e by under 2%, but the one k-point splits tetragonal HfO2's two equal principal values by up to 6%.", "In 16 polar cells VASP, along our DFT code's patterns of shifts, differed on average by 2.9% in the ions' part of ε33, 3.7% in e33 and 0.6% in C33.", "In 3 doped hafnias, the standard deviation between two or three quasi-random arrangements was 0 to 2% in the monoclinic phase's mean static permittivity, 1 to 5% in the polar one's, 18 to 39% in the tetragonal one's and 7 to 43% in e33.", "In 5 doped zirconias, the standard deviation between two or three quasi-random arrangements was 0 to 1% in the monoclinic phase's mean static permittivity, 1 to 10% in the polar one's, 2 to 7% in the tetragonal one's and 3 to 32% in e33."], "doubts": ["Some of these results are doubtful; see the notes after them."], "phases": {"polar orthorhombic (Pca2₁)": {"mean_static_permittivity": {"r²SCAN+rVV10": 20.8, "r²SCAN": 21.5, "PBEsol": 22.1, "LDA": 21.0}, "static_permittivity_normal_to_the_film": {"r²SCAN+rVV10": 21.0, "r²SCAN": 21.7, "PBEsol": 22.4, "LDA": 21.2}, "static_permittivity_11_22_33": {"r²SCAN+rVV10": [18.5, 22.2, 21.6], "r²SCAN": [19.0, 23.1, 22.4], "PBEsol": [19.7, 24.0, 22.6], "LDA": [18.8, 22.8, 21.3]}, "mean_optical_permittivity": {"r²SCAN+rVV10": 4.66, "r²SCAN": 4.63, "PBEsol": 5.06, "LDA": 5.08}, "e33_C_per_m2": {"r²SCAN+rVV10": -1.27, "r²SCAN": -1.17, "PBEsol": -1.22, "LDA": -1.34}, "e31_C_per_m2": {"r²SCAN+rVV10": -1.46, "r²SCAN": -1.75, "PBEsol": -1.44, "LDA": -1.15}, "e32_C_per_m2": {"r²SCAN+rVV10": -1.39, "r²SCAN": -1.42, "PBEsol": -1.36, "LDA": -1.31}, "e15_C_per_m2": {"r²SCAN+rVV10": -0.23, "r²SCAN": -0.3, "PBEsol": -0.23, "LDA": -0.16}, "e24_C_per_m2": {"r²SCAN+rVV10": 0.61, "r²SCAN": 0.59, "PBEsol": 0.64, "LDA": 0.68}, "d33f_pm_per_V": {"r²SCAN+rVV10": -1.56, "r²SCAN": -1.89, "PBEsol": -1.55, "LDA": -1.18}, "C11_C22_C33_GPa": {"r²SCAN+rVV10": [390, 404, 402], "r²SCAN": [365, 401, 403], "PBEsol": [371, 385, 384], "LDA": [408, 404, 399]}, "C23_C13_C12_GPa": {"r²SCAN+rVV10": [131, 115, 148], "r²SCAN": [129, 106, 137], "PBEsol": [128, 114, 143], "LDA": [137, 130, 162]}, "C44_C55_C66_GPa": {"r²SCAN+rVV10": [92, 90, 129], "r²SCAN": [90, 83, 124], "PBEsol": [85, 83, 121], "LDA": [89, 92, 131]}, "gap_eV": {"r²SCAN+rVV10": 4.19, "r²SCAN": 4.28, "PBEsol": 3.77, "LDA": 3.72, "HSE06": 5.37}, "lattice_constants_A": {"r²SCAN+rVV10": [5.225, 5.021, 5.052], "r²SCAN": [5.241, 5.033, 5.068], "PBEsol": [5.223, 5.022, 5.05], "LDA": [5.176, 4.982, 5.006]}, "what_explains_them_in_r²SCAN+rVV10": {"volume_per_cation_site_A3": 33.14, "density_g_per_cm3": 10.282, "by_element": {"Mg": {"coordination": 5.6, "bond_A": 2.106, "bader_charge_e": 1.77, "mean_born_charge_e": 2.26, "shift_against_O_pm_per_MV_per_cm": 1.0, "shift_against_O_pm_per_percent_of_strain": -1.84}, "Hf": {"coordination": 6.7, "bond_A": 2.128, "bader_charge_e": 2.73, "mean_born_charge_e": 5.17, "shift_against_O_pm_per_MV_per_cm": 0.7, "shift_against_O_pm_per_percent_of_strain": -0.94}, "O": {"coordination": 3.4, "bond_A": 2.127, "bader_charge_e": -1.37, "mean_born_charge_e": -2.58}}, "mean_stress_in_the_plane_GPa": 0.4, "anions'_mean_polar_shift_A": 0.274, "vacancies'_and_guest_anions'_sites": [{"what": "anion vacancy", "bonded_sites": ["Hf", "Hf", "Mg"], "nearest_dopant_A": 2.0}], "effective_polar_frequency_per_cm": 309, "ions'_part_of_the_permittivity_33": {"linear": 17.1, "between fields of ±1 MV/cm": 17.1}, "with_the_ions_clamped": {"e33_C_per_m2": 0.58, "C33_GPa": 447}, "ions'_part_of_e33_C_per_m2": {"linear": -1.85, "between strains of ±0.5%": -1.86}}}, "tetragonal (P4₂/nmc)": {"orientation": "It has its fourfold axis at about 55° to the film's normal.", "mean_static_permittivity": {"r²SCAN+rVV10": 29.3, "r²SCAN": 31.4, "PBEsol": 32.4, "LDA": 30.6}, "static_permittivity_normal_to_the_film": {"r²SCAN+rVV10": 31.1, "r²SCAN": 33.6, "PBEsol": 33.7, "LDA": 31.1}, "static_permittivity's_principal_values": {"r²SCAN+rVV10": [20.7, 30.6, 36.6], "r²SCAN": [22.3, 30.8, 41.2], "PBEsol": [24.1, 33.1, 39.9], "LDA": [23.2, 31.9, 36.9]}, "mean_optical_permittivity": {"r²SCAN+rVV10": 4.67, "r²SCAN": 4.64, "PBEsol": 5.06, "LDA": 5.09}, "gap_eV": {"r²SCAN+rVV10": 4.84, "r²SCAN": 4.86, "PBEsol": 4.28, "LDA": 4.25, "HSE06": 6.02}, "lattice_constants_A": {"r²SCAN+rVV10": [5.088, 5.154, 5.047], "r²SCAN": [5.102, 5.173, 5.061], "PBEsol": [5.089, 5.148, 5.045], "LDA": [5.044, 5.095, 5.001]}, "share_of_Hf_and_Zr_with_eight_bonds_of_those_that_vacancies_allow": {"r²SCAN+rVV10": 0.41, "r²SCAN": 0.41, "PBEsol": 0.41, "LDA": 0.41}, "what_explains_them_in_r²SCAN+rVV10": {"angles_deg": [88.5, 91.6, 90.0], "volume_per_cation_site_A3": 33.06, "density_g_per_cm3": 10.305, "by_element": {"Mg": {"coordination": 4.9, "bond_A": 2.063, "bader_charge_e": 1.77, "mean_born_charge_e": 2.25, "shift_against_O_pm_per_MV_per_cm": 0.46}, "Hf": {"coordination": 6.6, "bond_A": 2.13, "bader_charge_e": 2.73, "mean_born_charge_e": 5.18, "shift_against_O_pm_per_MV_per_cm": 1.2}, "O": {"coordination": 3.4, "bond_A": 2.131, "bader_charge_e": -1.37, "mean_born_charge_e": -2.58}}, "mean_stress_in_the_plane_GPa": 0.2, "anions'_mean_tetragonal_shift_along_a_b_c_A": [0.03, 0.27, 0.01], "vacancies'_and_guest_anions'_sites": [{"what": "anion vacancy", "bonded_sites": ["Hf", "Hf", "Hf", "Mg"], "nearest_dopant_A": 2.0}], "effective_polar_frequency_per_cm": 248, "ions'_part_of_the_permittivity_33": {"linear": 29.2, "between fields of ±1 MV/cm": 29.3}}}, "monoclinic (P2₁/c)": {"orientation": "It has its long axis (when stress-free) at about 55° to the film's normal, its twofold axis at about 55° to the film's normal and the normal within its acute angle.", "mean_static_permittivity": {"r²SCAN+rVV10": 25.4, "r²SCAN": 25.6, "PBEsol": 25.2, "LDA": 23.5}, "static_permittivity_normal_to_the_film": {"r²SCAN+rVV10": 20.3, "r²SCAN": 20.5, "PBEsol": 20.8, "LDA": 19.9}, "static_permittivity's_principal_values": {"r²SCAN+rVV10": [15.2, 21.8, 39.4], "r²SCAN": [15.4, 22.5, 39.0], "PBEsol": [16.0, 22.6, 37.1], "LDA": [15.5, 21.3, 33.6]}, "mean_optical_permittivity": {"r²SCAN+rVV10": 4.49, "r²SCAN": 4.47, "PBEsol": 4.87, "LDA": 4.89}, "gap_eV": {"r²SCAN+rVV10": 4.43, "r²SCAN": 4.51, "PBEsol": 4.0, "LDA": 3.96, "HSE06": 5.61}, "lattice_constants_A": {"r²SCAN+rVV10": [5.044, 5.158, 5.378], "r²SCAN": [5.056, 5.171, 5.4], "PBEsol": [5.047, 5.157, 5.379], "LDA": [5.007, 5.117, 5.323]}, "what_explains_them_in_r²SCAN+rVV10": {"angles_deg": [85.0, 88.4, 90.4], "volume_per_cation_site_A3": 34.83, "density_g_per_cm3": 9.782, "by_element": {"Mg": {"coordination": 5.2, "bond_A": 2.096, "bader_charge_e": 1.77, "mean_born_charge_e": 2.28, "shift_against_O_pm_per_MV_per_cm": 0.83}, "Hf": {"coordination": 6.2, "bond_A": 2.111, "bader_charge_e": 2.73, "mean_born_charge_e": 5.16, "shift_against_O_pm_per_MV_per_cm": 0.51}, "O": {"coordination": 3.2, "bond_A": 2.114, "bader_charge_e": -1.37, "mean_born_charge_e": -2.58}}, "mean_stress_in_the_plane_GPa": 2.9, "vacancies'_and_guest_anions'_sites": [{"what": "anion vacancy", "bonded_sites": ["Hf", "Hf", "Mg"], "nearest_dopant_A": 2.1}], "effective_polar_frequency_per_cm": 267, "ions'_part_of_the_permittivity_33": {"linear": 12.7, "between fields of ±1 MV/cm": 12.7}}}}, "r²SCAN+rVV10_structure_of_the_polar_phase": {"cell_A": [[10.45, 0.012, -0.005], [0.004, 10.043, -0.005], [0.004, 0.012, 10.104]], "fractional_positions": {"Mg": "0.9706 0.9707 0.9858", "Hf": "0.9830 0.9916 0.5026; 0.0148 0.7605 0.7531; 0.0149 0.7612 0.2492; 0.9842 0.4881 0.9982; 0.9824 0.4958 0.5043; 0.0149 0.2560 0.7494; 0.0105 0.2668 0.2672; 0.7685 0.9905 0.7509; 0.7722 0.9914 0.2450; 0.7346 0.7591 0.0016; 0.7334 0.7609 0.5000; 0.7661 0.4904 0.7518; 0.7659 0.4937 0.2488; 0.7375 0.2527 0.0017; 0.7323 0.2574 0.5004; 0.4825 0.9896 0.0011; 0.4824 0.9906 0.5007; 0.5167 0.7594 0.7500; 0.5162 0.7611 0.2519; 0.4894 0.4950 0.9983; 0.4836 0.4920 0.4984; 0.5186 0.2581 0.7488; 0.5180 0.2576 0.2501; 0.2623 0.9882 0.7547; 0.2624 0.9898 0.2519; 0.2300 0.7614 0.0017; 0.2325 0.7595 0.5007; 0.2658 0.4954 0.7472; 0.2665 0.4926 0.2457; 0.2517 0.2639 0.9891; 0.2356 0.2589 0.4997", "O": "0.8629 0.8482 0.8708; 0.8823 0.8540 0.6236; 0.8675 0.8577 0.3755; 0.8763 0.8441 0.1264; 0.9351 0.5858 0.8194; 0.8149 0.5907 0.5711; 0.9328 0.5903 0.3210; 0.8148 0.5839 0.0654; 0.8686 0.3512 0.8768; 0.8821 0.3553 0.6260; 0.8658 0.3576 0.3786; 0.8890 0.3532 0.1282; 0.9332 0.0879 0.8097; 0.8141 0.0886 0.5673; 0.9355 0.0915 0.3220; 0.8340 0.0939 0.0729; 0.6150 0.8951 0.8765; 0.6320 0.8953 0.6256; 0.6167 0.8958 0.3756; 0.6316 0.8976 0.1252; 0.6817 0.6583 0.8197; 0.5648 0.6618 0.5671; 0.6831 0.6609 0.3190; 0.5660 0.6618 0.0720; 0.6189 0.3936 0.8745; 0.6330 0.3952 0.6245; 0.6163 0.3951 0.3743; 0.6376 0.3921 0.1243; 0.6825 0.1583 0.8213; 0.5654 0.1602 0.5694; 0.6853 0.1607 0.3178; 0.5673 0.1576 0.0700; 0.3666 0.8549 0.8768; 0.3810 0.8557 0.6270; 0.3667 0.8548 0.3765; 0.3818 0.8557 0.1261; 0.4343 0.5908 0.8181; 0.3161 0.5901 0.5681; 0.4321 0.5889 0.3162; 0.3142 0.5853 0.0654; 0.3725 0.3594 0.8696; 0.3839 0.3550 0.6223; 0.3651 0.3556 0.3711; 0.3903 0.3569 0.1207; 0.4284 0.0943 0.8252; 0.3146 0.0904 0.5727; 0.4318 0.0904 0.3205; 0.3057 0.0909 0.0712; 0.1167 0.8912 0.8769; 0.1312 0.8963 0.6267; 0.1163 0.8948 0.3778; 0.1319 0.8930 0.1287; 0.1829 0.6602 0.8200; 0.0666 0.6617 0.5714; 0.1846 0.6599 0.3200; 0.0695 0.6503 0.0756; 0.1213 0.3947 0.8757; 0.1340 0.3949 0.6247; 0.1161 0.4003 0.3760; 0.1333 0.3602 0.1229; 0.1789 0.1577 0.8290; 0.0657 0.1636 0.5665; 0.1791 0.1604 0.3175"}}, "notes_on_the_results": {"doubts": ["In every method the tetragonal cell has distorted with the cell's own period, and only 41% of the Hf and Zr that could have eight bonds keep them. That can halve its permittivity.", "In r²SCAN+rVV10, PBEsol and LDA the monoclinic cell lies 26 to 29% of the way from the pure phase to the tetragonal phase, so its permittivity can be far from an undistorted one's."]}, "run_times": ["one phase's search with PET-MAD, and its r²SCAN+rVV10 relaxations in our DFT code, 3 runs (95 atoms): 520 to 894 s each on 4 vCPUs (AMD EPYC).", "one phase's search with PET-MAD, and its r²SCAN+rVV10 relaxations in our DFT code, 3 runs (95 atoms): 533 to 1,106 s each on 8 vCPUs (AMD EPYC).", "one phase's r²SCAN+rVV10 relaxations in our DFT code as a clamped film, with starts and steps from PET-MAD, 3 runs (95 atoms): 149 to 621 s each on 8 vCPUs (AMD EPYC, Intel Xeon).", "r²SCAN+rVV10 relaxations and responses to fields and strains, for 3 phases, in our DFT code (95 atoms): 10,885 s on 16 vCPUs (Intel Xeon).", "the phases relaxed again in r²SCAN, in our DFT code, with steps from PET-MAD (95 atoms): 539 s on 8 vCPUs (Intel Xeon).", "r²SCAN relaxations and responses to fields and strains, for 3 phases, in our DFT code (95 atoms): 1,901 s on 16 vCPUs (AMD EPYC).", "the phases relaxed again in PBEsol, in our DFT code, with steps from PET-MAD (95 atoms): 372 s on 8 vCPUs (Intel Xeon).", "PBEsol relaxations and responses to fields and strains, for 3 phases, in our DFT code (95 atoms): 1,546 s on 16 vCPUs (AMD EPYC).", "the phases relaxed again in LDA, in our DFT code, with steps from PET-MAD (95 atoms): 463 s on 8 vCPUs (Intel Xeon).", "LDA relaxations and responses to fields and strains, for 3 phases, in our DFT code (95 atoms): 1,181 s on 16 vCPUs (AMD EPYC).", "HSE06 single points in our DFT code, with a search for lower electronic states (95 atoms): 1,314 s on 16 vCPUs (Intel Xeon)."]}